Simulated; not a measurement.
{"molecule": "Al(O2CH)3", "what": "The cross section and rate for the ionisation of tris(formato)aluminium by electrons, with its polarisability, in the gas", "formula": "C3H3AlO6", "ligands": {"O2CH": "formato"}, "about": "Each species is calculated as one molecule in vacuum, in its lowest form found. Molecules are chosen to fill series, and some have never been made.", "series": ["The ions of M(O2CH)3, in the gas", "The ions of AlX3, in the gas", "The ions of AlMe₃₋ₙ(O2CH)ₙ, in the gas", "The ions of Al(O2CH)ₙ, in the gas"], "method": {"structure": "The lowest form found of the neutral, a singlet, from starts that the learned potential OrbMol-v2 proposed. It was relaxed in ωB97X-D3(BJ), in PySCF.", "cross_section": "The binary-encounter-Bethe (BEB) model of Kim and Rudd (Phys. Rev. A 50, 3954), a formula with no fitted constant, on the binding and kinetic energies of Hartree–Fock orbitals from PySCF 2.15.1. Those are in def2-TZVP. The level with the largest share (99%) of the orbital that ωB97X-D3(BJ)'s ion lacks is moved to ωB97M-V's vertical ionisation energy, as is any that lies above that, and the others keep Hartree–Fock's energies, which are often too deep. The rates depend strongly on those levels, so they're rougher than the peak. It's the total over all the ions that a collision gives, but leaves out excitation followed by autoionisation. Orbitals of like energies are listed together. Atoms beyond Ne have that basis uncontracted, and SBKJC core potentials, after Huo and Kim (Chem. Phys. Lett. 319, 576). Ionisation from those cores is left out.", "on_G₀W₀'s_levels": "The same sum, on ωB97X-D3(BJ)'s orbitals in that basis, with their binding energies from PySCF's G₀W₀ (density-fitted, by analytic continuation), and with no level moved. Each estimates a band of the photoelectron spectrum, without spin–orbit coupling, though beyond about 20 eV a real band often breaks up into satellites. Levels that DFT puts deeper than 40 eV only keep DFT's energies, and are marked so. A level's make-up is Löwdin's, in the free atoms' orbitals.", "dipole_and_polarisability": "ωB97M-V without its VV10 term, in PySCF, with all electrons in x2c-TZVPPall and diffuse functions. The polarisability is the electronic part alone, from the dipole in small static fields."}, "checks_against_measurements": ["On 13 measured peak cross sections of main-group molecules (etchants, CO2 and halides of Si, Ga, Ge and Sn), BEB on Hartree–Fock's levels is off by a mean of 1.54 Å² (20.6%), and it misses the limits that were set beforehand (20% in values, 50% in their differences, and 85% of those with the right sign). Its mean signed error is -9.8%, and its largest is 3.71 Å². Its differences between related molecules are 38% off, and 10 of the 11 that are clearly not zero have the right sign. On those 13, BEB on G₀W₀'s levels is off by 22.7%, and misses the limits too. On 7 more (alcohols, oxides of nitrogen and C2H2), which are too few to judge, the two are off by 12.5% and 20.6%, or 16.1% and 19.5% with a rough value for SiMe4.", "The rates, and the cross sections away from the peak, aren't checked.", "On 240 measured photoelectron bands up to 20 eV, of 50 small closed-shell molecules with no metal (matched in order), G₀W₀ is off by a mean of 0.24 eV (1.6%) and at most 1.0 eV, which passes the limit of 3% that was set beforehand. On 58 measured first bands of closed shells, many with heavy atoms, G₀W₀ is off by a mean of 0.15 eV (1.3%) and at most 0.5 eV, which passes the limit of 3% that was set beforehand. Radicals' aren't checked.", "On 16 measured polarisabilities (of hydrides, halides, three metallocenes and OsO4), ωB97M-V is off by a mean of 0.31 Å³ (3.6%), which passes the limit of 6% that was set beforehand, as do its trends. It had no case like this one, so this counts as unchecked."], "doubts": ["Some of these results are doubtful; see the notes after them."], "vertical_ionisation_energy_eV": {"ωB97M-V": 11.86, "PBE0-D3(BJ)": 11.38, "r²SCAN-D4": 10.89, "B2GP-PLYP-D3(BJ)": 12.18, "CCSD(T)": 12.07}, "Hartree–Fock_orbitals_[binding_eV,kinetic_eV,electrons]": [[13.2, 62.7, 4, "moved to the ionisation energy"], [13.5, 60.7, 2], [14.0, 65.7, 6], [14.2, 58.3, 4], [16.2, 45.1, 2], [17.0, 51.4, 2], [17.7, 49.0, 4], [18.7, 59.2, 4], [19.4, 55.6, 2], [20.1, 57.7, 6], [23.3, 48.5, 4], [24.0, 44.8, 2], [36.8, 77.5, 6], [40.4, 66.6, 6], [310.5, 436.1, 6], [560.1, 794.4, 12]], "BEB_cross_section_Å²": {"12 eV": 0.0149, "15 eV": 0.602, "20 eV": 2.7, "30 eV": 7.35, "50 eV": 12.2, "70 eV": 14.1, "100 eV": 14.6, "200 eV": 12.8, "500 eV": 8.06, "1000 eV": 5.03}, "its_peak": {"eV": 98, "Å²": 14.6}, "BEB_rate_coefficient_for_Maxwellian_electrons_m³_per_s": {"kT = 2 eV": {"value": 8.8e-17, "with_the_methods'_highest_and_lowest_ionisation_energies": [8e-17, 1.3e-16]}, "kT = 3 eV": {"value": 1.1e-15, "with_the_methods'_highest_and_lowest_ionisation_energies": [1e-15, 1.3e-15]}, "kT = 5 eV": {"value": 1e-14, "with_the_methods'_highest_and_lowest_ionisation_energies": [9.8e-15, 1.1e-14]}, "kT = 10 eV": {"value": 7.1e-14, "with_the_methods'_highest_and_lowest_ionisation_energies": [6.9e-14, 7.4e-14]}}, "on_G₀W₀'s_levels": {"G₀W₀_levels_[binding_eV,kinetic_eV,electrons,make-up]": [[12.1, 65.6, 4, "99% O 2p"], [12.5, 66.8, 8, "97% O 2p"], [13.0, 58.6, 4, "74% O 2p"], [15.0, 46.0, 2, "51% O 2p"], [15.6, 52.1, 2, "62% O 2p, 34% C 2p"], [16.3, 54.6, 4, "66% O 2p, 25% C 2p"], [17.0, 55.2, 4, "67% O 2p"], [17.8, 58.7, 6, "62% O 2p"], [17.9, 60.7, 2, "60% O 2p"], [21.1, 46.9, 4, "24% C 2p, 22% O 2p"], [21.7, 43.4, 2, "29% O 2p, 21% C 2s"], [31.1, 78.9, 6, "68% O 2s, 26% C 2p"], [34.7, 66.9, 6, "52% O 2s, 22% C 2s"], [283.9, 435.5, 6, "99% C 1s", "DFT's"], [523.7, 793.8, 12, "100% O 1s", "DFT's"]], "BEB_cross_section_Å²": {"15 eV": 1.01, "20 eV": 3.85, "30 eV": 9.12, "50 eV": 14.5, "70 eV": 16.3, "100 eV": 16.8, "200 eV": 14.4, "500 eV": 9.02, "1000 eV": 5.61}, "its_peak": {"eV": 94, "Å²": 16.8}, "BEB_rate_coefficient_for_Maxwellian_electrons_m³_per_s": {"kT = 2 eV": 1.4e-16, "kT = 3 eV": 1.6e-15, "kT = 5 eV": 1.4e-14, "kT = 10 eV": 8.9e-14}, "agreement": "Its first level, at 12.14 eV, is 2% above ωB97M-V's vertical ionisation energy. Its peak is 15% above that on Hartree–Fock's levels, and its rate at kT = 3 eV is 45% above theirs."}, "in_ωB97M-V": {"dipole_moment_D": 0.0, "mean_polarisability_Å³": 10.0}, "atoms_in_ωB97X-D3(BJ)_Å": "Al 0.000 0.000 0.000; O 1.571 0.865 -0.712; C 2.096 0.709 0.430; O 1.400 0.138 1.322; H 3.121 1.057 0.641; O -0.981 1.600 0.449; C -1.574 1.470 -0.663; O -1.250 0.484 -1.388; H -2.345 2.190 -0.987; O -1.121 -1.288 0.901; C -0.522 -2.180 0.232; O 0.381 -1.804 -0.572; H -0.778 -3.247 0.344", "notes_on_the_results": {"doubts": ["In r²SCAN-D4 and B2GP-PLYP-D3(BJ), Al(O2CH)3⁺ at the neutral's structure slid away from the electronic state that it started in."]}, "run_times": ["ωB97X-D3(BJ) relaxations of a neutral species, with its vibrations, and its single points in four functionals and with spin–orbit coupling, and its ions at that structure, its Hartree–Fock orbitals and its dipole in small fields, in PySCF (13 atoms): 1,049 s on 8 vCPUs (AMD EPYC).", "ωB97X-D3(BJ) single points of a neutral and its cation, with the neutral's Hartree–Fock orbitals and G0W0 levels, in PySCF (13 atoms): 192 s on 8 vCPUs (AMD EPYC)."]}